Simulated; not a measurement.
{"formula": "Ir4PdIn5", "space_group": "P4/mmm", "property": "Mössbauer parameters", "of": {"nucleus": "193Ir"}, "method": {"name": "r²SCAN", "program": "dft", "known_error": "These runs use's own PAW data, which differ from the ground state's."}, "notes": ["Spin–orbit coupling is left out, which can move the gradients at and beside Ir and In. In our tests it moved some heavy elements' by next to nothing, and Bi's in Bi₂Se₃ by over half."], "structure": {"cell": {"a": 3.077, "c": 17.839}, "sites": [["Pd", "1a", 0, 0, 0], ["Ir", "2g", 0, 0, 0.2011], ["Ir", "2g", 0, 0, 0.4006], ["In", "1d", 0.5, 0.5, 0.5], ["In", "2h", 0.5, 0.5, 0.1036], ["In", "2h", 0.5, 0.5, 0.3019]], "relaxed_in": "r²SCAN", "starting_structure": "a guess, made by putting other elements into a known structure and scaling its cell"}, "values": {"sites": {"Ir1": {"isomer_shift_mm_per_s": -1.32, "quadrupole_splitting_mm_per_s": 1.72, "Vzz_1e21_V_per_m2": 11.1, "asymmetry": 0, "Vzz_axis": "along c"}, "Ir2": {"isomer_shift_mm_per_s": -1.39, "quadrupole_splitting_mm_per_s": 1.98, "Vzz_1e21_V_per_m2": 12.9, "asymmetry": 0, "Vzz_axis": "along c"}}, "mean_isomer_shift_mm_per_s": -1.36}, "ground_state": {"method": "r²SCAN", "program": "dft", "energy_above_hull_meV_per_atom": 48, "magnetic_order": "none"}, "notes_on_the_results": {"notes": ["The parameters are for atoms at rest. Velocities are for the γ ray of 73 keV. The splitting has the sign of eQVzz, for the ground level's tabulated quadrupole moment Q of +751 mb (Stone, IAEA, INDC(NDS)-0833, 2021). A site's number counts its element's sites in the structure's order.", "By Löwdin's projections in the DFT code, Ir1's d orbitals hold 8.24 electrons, and dxy + dx²−y² − (dxz + dyz)/2 − dz² is −0.10, with z along the axis of Vzz; Ir2's d orbitals hold 8.26 electrons, and dxy + dx²−y² − (dxz + dyz)/2 − dz² is −0.08, with z along the axis of Vzz. These counts move charge from anions to cations, so they compare only between sites with like neighbours, and to about 0.03 electron. A positive imbalance makes Vzz more positive, but uneven p orbitals, which aren't counted, often outweigh it.", "The isomer shift is against Ir metal, from the density at the nucleus by a straight line that is fitted to the measured shifts of 7 sites. So few sites make the known error itself unsure, and five of them are complex ions, which we calculated in salts of our own choice."]}, "run_times": {"this_property": ["r²SCAN single point with electric field gradients (10 atoms, 2,352 k-points): 76 s on 4 vCPUs (Intel Xeon).", "r²SCAN single point with electric field gradients on a coarser k-mesh as a check (10 atoms, 1,156 k-points): 33 s on 4 vCPUs (Intel Xeon).", "r²SCAN single point (10 atoms, 512 k-points): 26 s on 4 vCPUs (AMD EPYC).", "Together these used 9.0 vCPU-minutes."]}}